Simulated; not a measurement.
{"formula": "Y2ScAlO6", "space_group": "P2_1/c", "property": "Seebeck coefficient against doping and temperature", "of": {"carriers": "electrons"}, "method": {"name": "Boltzmann equation at a constant relaxation time, on HSE06's bands with spin–orbit coupling, as our own script fitted them to its levels and r²SCAN's", "program": "The DFT code and BoltzTraP2 26.3.1", "known_error": "In our only tests with gaps over 1 eV in r²SCAN, on three oxides and TiCoSb, whose gaps reach 2.2 eV, it fell short of all 14 measured coefficients, typically by a third."}, "notes": ["BoltzTraP2 interpolated the bands from 175 k-points that symmetry leaves distinct, and misses further points near the edges by about 3 meV.", "Each mass is that of one parabolic band with as many electrons and the same conductivity or Seebeck coefficient.", "The values without an axis are for grains of all orientations side by side. In so low a symmetry the axes are the conductivity's principal ones, which are found anew at each doping and temperature.", "While one sign of carrier conducts, the coefficient depends on how the relaxation time changes with energy, and not on its length. The second set of values has scattering in proportion to the density of states, which in doped crystals missed measurements by more, nearly always falling short, and sometimes had the wrong sign.", "The highest power factor is sought among the dopings of 10¹⁷ to 10²¹ per cm³ that give the coefficient the carriers' own sign, and leave the Fermi level within 0.5 eV of the gap.", "Doping only moves the Fermi level in the static crystal's bands, which is crude at 10²¹ per cm³. Phonon drag and polarons are left out, and whether the crystal can be so doped or so heated isn't calculated.", "The remaining notes are on the crystal's structure and ground state.", "The gap in r²SCAN is typically 20 to 30% too narrow, by our tests."], "structure": {"cell": {"a": 5.293, "b": 5.548, "c": 9.266, "beta": 124.55}, "sites": [["Y", "4e", 0.2666, 0.062, 0.7498], ["Sc", "2a", 0, 0, 0], ["Al", "2d", 0.5, 0, 0.5], ["O", "4e", 0.1537, 0.039, 0.2617], ["O", "4e", 0.2624, 0.6884, 0.0544], ["O", "4e", 0.3736, 0.2083, 0.0584]], "relaxed_in": "r²SCAN", "starting_structure": "a calculated one from the Alexandria database"}, "values": {"net_doping_per_cm3": [1e+18, 1e+19, 1e+20, 1e+21], "seebeck_coefficient_microvolt_per_K": {"300 K": [-532, -336, -155, -41], "600 K": [-628, -430, -238, -86], "900 K": [-690, -492, -298, -128]}, "seebeck_coefficient_with_scattering_by_density_of_states_microvolt_per_K": {"300 K": [-474, -280, -107, 4], "600 K": [-564, -366, -175, -15], "900 K": [-620, -421, -226, -48]}, "seebeck_coefficient_by_axis_microvolt_per_K": {"best conducting": {"300 K": [-537, -341, -161, -43], "600 K": [-634, -436, -244, -85], "900 K": [-691, -493, -298, -122]}, "second": {"300 K": [-531, -335, -153, -40], "600 K": [-625, -427, -235, -85], "900 K": [-688, -490, -295, -127]}, "third": {"300 K": [-523, -327, -146, -35], "600 K": [-619, -422, -231, -94], "900 K": [-695, -497, -304, -149]}}, "conductivity_over_relaxation_time_1e18_per_ohm_m_s": {"300 K": [0.021, 0.21, 2.0, 14], "600 K": [0.018, 0.18, 1.7, 12], "900 K": [0.014, 0.14, 1.3, 9.8]}, "conductivity_over_relaxation_time_by_axis_1e18_per_ohm_m_s": {"best conducting": {"300 K": [0.026, 0.26, 2.5, 20], "600 K": [0.023, 0.23, 2.3, 17], "900 K": [0.018, 0.18, 1.7, 13]}, "second": {"300 K": [0.026, 0.25, 2.4, 16], "600 K": [0.021, 0.21, 2.1, 14], "900 K": [0.016, 0.16, 1.5, 11]}, "third": {"300 K": [0.011, 0.11, 1.1, 6.3], "600 K": [0.0091, 0.091, 0.86, 5.7], "900 K": [0.0068, 0.068, 0.65, 4.9]}}, "fermi_level_above_the_conduction_band_bottom_eV": {"300 K": [-0.1, -0.03, 0.04, 0.22], "600 K": [-0.25, -0.13, 0.0, 0.19], "900 K": [-0.44, -0.26, -0.08, 0.14]}, "conductivity_mass_in_electron_masses": {"300 K": [1.3, 1.4, 1.4, 2.0], "600 K": [1.6, 1.6, 1.6, 2.3], "900 K": [2.1, 2.1, 2.1, 2.9]}, "seebeck_mass_in_electron_masses": {"300 K": [1.4, 1.4, 1.4, 1.4], "600 K": [1.4, 1.4, 1.4, 1.5], "900 K": [1.5, 1.5, 1.5, 1.6]}, "highest_power_factor_over_relaxation_time_1e10_W_per_m_K2_s": {"300 K": 4.9, "600 K": 12, "900 K": 17}, "doping_at_that_power_factor_per_cm3": {"300 K": 1e+20, "600 K": 3e+20, "900 K": 5e+20}, "seebeck_coefficient_at_that_power_factor_microvolt_per_K": {"300 K": -137, "600 K": -156, "900 K": -168}, "gap_of_these_bands_eV": 6.29}, "ground_state": {"method": "r²SCAN", "program": "dft", "energy_above_hull_meV_per_atom": 31, "magnetic_order": "none"}, "notes_on_the_results": {"notes": ["The bands are r²SCAN's, corrected by a fit to HSE06's own levels at 41 k-points. Near the edges the fit misses a point that is left out of it by about 5 meV, on average.", "The bands have a gap of 6.29 eV, against a gap of 5.09 eV in r²SCAN with spin–orbit coupling.", "Within 0.3 eV of their bottom, the conduction bands have minima at the zone-boundary point k = (0.5, 0, 0) (one valley). Here k is in the reciprocal axes of the conventional cell. Valleys with a barrier of under 15 meV between them count as one."]}, "run_times": {"this_property": ["r²SCAN+SOC single point with band energies, 6 runs (20 atoms, 48 k-points): from 12 s (bands at 5 k-points) to 29 s (bands at 63 k-points) on 16 vCPUs, summing to 1.8 min.", "Gaussian-process model of a hybrid's correction to the bands, 3 runs: 1 to 2 s each on 4 vCPUs, summing to 5 s.", "HSE06+SOC single point with band energies, 3 runs (20 atoms, 24 k-points, light settings): from 1.8 min to 2.7 min (both of those: bands at 9 k-points) on 16 vCPUs (Intel Xeon), summing to 6.2 min.", "BoltzTraP2, band interpolation and Boltzmann transport (20 atoms, 18 bands, 175 irreducible k-points): 9 s on 4 vCPUs (AMD EPYC).", "BoltzTraP2, band interpolation and search for valleys (20 atoms, 18 bands, 175 irreducible k-points): 4 s on 4 vCPUs (AMD EPYC).", "Together these used 2.1 vCPU-hours."]}}